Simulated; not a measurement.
{"material": "Pm-3n Mo₃Si(100) on Fm-3m ZrC(100)", "family": "joints between two conductors", "design": {"substrate": "ZrC", "film": "Mo3Si", "fit": 1}, "method": "One abrupt interface between two stoichiometric slabs in vacuum, at 0 K, with the film strained to the substrate. Indices are on the axes of each space group's standard setting. Each crystal was relaxed beforehand in r²SCAN+rVV10 in VASP. The learned potential PET-MAD ranked its faces and endings, and with D3 chose the arrangement, and but for magnetic metals and some other magnets set the film's thinning and inner displacements and each slab's far face, which DFT holds as they are. r²SCAN+rVV10 in our DFT code (PAW, 480 eV, dipole correction) relaxed up to 6 Å on each side of the interface, and the same atoms of each slab alone, for up to three pairs of endings. The values are those of the pair with the highest work of separation less the cost of its two cuts, which is the potential's less what the bare slabs gain in DFT.", "check_against_measurements": {"summary": "The works were compared with published values for 30 pairs. The 6 pairs of solid elements, whose values rest on estimated surface energies, were 0.27 J/m² off (root mean square), but the 24 of a metal on a carbide, nitride or boride, mostly measured as liquid drops and then raised by 28% (the median by which the solid metals' calculated surface energies exceed their liquids' measured surface tensions), were 1.3 J/m² too high on average, and their differences hardly beat predicting none (1.15 against 1.26 J/m²). The work functions of 41 faces, nearly all of elements, were 0.31 eV off, and 0.11 eV too low on average. Works between other compounds, and the distance, are unchecked. About a fifth of the library was added after this comparison: most of its magnets, ordered alloys and semimetals, every crystal of over 24 atoms, and those with Pr, Nd or a noble gas.", "properties": {"work of separation": {"bar": "missed, with an error in a change of 1.18 J/m², against a bar of 0.45 and 1.44 for predicting no change", "least_change_taken_as_resolved": "1.45 J/m²"}, "contact potential": {"bar": "missed, with an error in a change of 0.41 eV, against a bar of 0.30 and 0.82 for predicting no change", "least_change_taken_as_resolved": "0.45 eV"}}}, "warnings": ["Nothing tests how far the two crystals would react in time, or whether this interface could be grown. Other faces, endings or oxygen contents can give very different values."], "substrate": {"formula": "ZrC", "space_group": "Fm-3m", "lattice_lengths_A": [4.705, 4.705, 4.705], "face": "(100)", "cells_in_the_ending": 1, "outer_planes_before_relaxing": "ZrC, ZrC at 2.4 Å", "on_the_relaxed_bare_face": "each element's outermost atom lies at a depth of 0.0 Å for C and 0.1 Å for Zr", "bare_work_function_eV": 4.14}, "film": {"formula": "Mo3Si", "space_group": "Pm-3n", "lattice_lengths_A": [4.884, 4.884, 4.884], "face": "(100)", "cells_in_the_ending": 1, "outer_planes_before_relaxing": "Mo, Mo₂Si at 1.2 Å, Mo at 2.4 Å", "on_the_relaxed_bare_face": "each element's outermost atom lies at a depth of 0.0 Å for Mo and 1.0 Å for Si", "note": "The lattice lengths are the unstrained crystal's, and the bare levels the strained film's.", "bare_work_function_eV": 4.04}, "fit": "1 cell of Mo₃Si(100) on 2 of ZrC(100), with [001] along [001], in 22.1 Å² and 40 atoms; the film is strained by −3.7% and −3.7% in the plane and +1.7% along its normal", "values": {"work_of_separation_J_per_m2": 3.88, "shortest_distance_across_A": 2.02, "contact_potential_eV": -0.1}, "standard_errors": {}, "definitions": {"work_of_separation_J_per_m2": "The energy to part the interface into two relaxed slabs, with the film still strained.", "shortest_distance_across_A": "The shortest distance between an atom of the substrate and one of the film.", "contact_potential_eV": "The film's work function less the substrate's, on the bare faces that join."}, "search": ["the learned potential PET-MAD, with D3's dispersion, relaxed 32 placings of 2 pairs of endings, and has a work of separation of 3.98 J/m² for this one", "ZrC ends, before relaxing and in one cell of its face, in ZrC, ZrC at 2.4 Å", "Mo₃Si ends, before relaxing and in one cell of its face, in Mo, Mo₂Si at 1.2 Å, Mo at 2.4 Å"], "other_endings": ["in the same DFT with Mo₃Si ending in Mo₂Si, Mo at 1.2 Å, Mo₂Si at 2.4 Å, which ranks 0.80 J/m² behind: contact potential +0.71 eV and work of separation 3.08 J/m², with a bare work function of 4.85 eV for Mo₃Si and Si–C nearest across (its joined cell's furthest atom, of Si, moved 0.32 Å)"], "bonding": "shortest distance across 2.02 Å (Mo–C, the film's atom first); contacts within 1.17 times their covalent radii and 0.7 Å of both atoms' shortest: Mo–C 9.0 per nm² at 2.02–2.09 Å, Si–Zr 4.5 per nm² at 3.23 Å, Mo–Zr 4.5 per nm² at 3.33 Å", "structure": {"cell_A": [[3.327, 3.327, 0.0], [-3.327, 3.327, 0.0], [0.0, 0.0, 35.84]], "symbols": "Zr C Zr C Zr C Zr C Zr C Zr C Zr C Zr C Zr C Zr C Mo Mo Si Mo Mo Mo Si Mo Mo Mo Si Mo Mo Mo Si Mo Mo Mo Si Mo", "substrate_atoms": 20, "positions_from_the_learned_potential_A": [[3.32, 3.33, 6.77], [-1.67, 4.99, 6.69], [1.66, 1.66, 9.06], [3.32, 3.33, 9.02], [0.0, 0.0, 11.38], [1.66, 1.66, 11.38], [-1.66, 4.99, 13.72], [-0.0, 6.65, 13.74], [-0.04, 0.04, 15.98], [-1.65, 4.97, 16.15], [-0.0, 3.33, 6.77], [1.66, 4.99, 6.69], [1.66, 4.99, 9.06], [-0.0, 3.33, 9.02], [0.0, 3.33, 11.38], [1.66, 4.99, 11.38], [-1.67, 1.67, 13.71], [0.0, 3.32, 13.74], [0.03, 3.3, 16.0], [-1.68, 1.68, 16.06], [0.38, 2.92, 29.02], [-1.3, 4.6, 29.02], [2.87, 3.76, 29.15], [1.2, 5.43, 28.12], [2.04, 2.94, 26.7], [0.37, 1.27, 26.7], [-0.46, 3.77, 26.7], [1.2, 5.43, 25.52], [0.37, 2.93, 24.26], [-1.29, 4.6, 24.26], [2.87, 3.77, 24.26], [1.21, 5.42, 23.01], [2.02, 2.94, 21.81], [0.36, 1.29, 21.81], [-0.47, 3.78, 21.79], [1.21, 5.42, 20.54], [0.38, 2.93, 19.44], [-1.42, 4.74, 18.17], [2.97, 3.68, 19.26], [1.39, 5.27, 18.05]], "relaxed_positions_A": [[3.32, 3.33, 6.77], [-1.67, 4.99, 6.69], [1.66, 1.66, 9.06], [3.32, 3.33, 9.02], [0.0, 0.0, 11.38], [1.66, 1.66, 11.38], [-1.66, 4.99, 13.72], [-0.0, 6.66, 13.75], [-0.04, 0.04, 16.01], [-1.65, 4.98, 16.15], [-0.0, 3.33, 6.77], [1.66, 4.99, 6.69], [1.66, 4.99, 9.06], [-0.0, 3.33, 9.02], [0.0, 3.33, 11.38], [1.66, 4.99, 11.38], [-1.67, 1.67, 13.7], [0.0, 3.32, 13.75], [0.02, 3.3, 16.02], [-1.67, 1.67, 16.05], [0.36, 2.95, 29.01], [-1.32, 4.63, 29.01], [2.85, 3.79, 29.13], [1.18, 5.46, 28.11], [2.02, 2.97, 26.69], [0.35, 1.3, 26.69], [-0.48, 3.8, 26.68], [1.18, 5.46, 25.51], [0.35, 2.96, 24.25], [-1.31, 4.63, 24.25], [2.85, 3.79, 24.25], [1.18, 5.46, 22.99], [2.0, 2.97, 21.75], [0.35, 1.31, 21.75], [-0.49, 3.8, 21.73], [1.2, 5.44, 20.52], [0.33, 2.99, 19.33], [-1.44, 4.76, 18.22], [2.96, 3.68, 19.21], [1.41, 5.24, 18.04]], "largest_force_eV_per_A": 0.074}, "run_times": ["structure search with the learned potential PET-MAD and D3 (40 atoms): 124 s on 16 vCPUs (AMD EPYC).", "r²SCAN+rVV10 relaxation of a slab in our DFT code, 5 runs (20 to 40 atoms): 24 to 63 s each on 16 vCPUs (Intel Xeon).", "r²SCAN+rVV10 single point of a slab in our DFT code, 5 runs (20 to 40 atoms): 23 to 131 s each on 16 vCPUs (Intel Xeon)."]}